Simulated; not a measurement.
{"step": "RhCl(CO)2* → RhCl(CO)* + CO*", "face": "MnP-type RhSi(011)", "about": "Part of a network of reactions for the thermal atomic layer deposition of RhSi on itself. The slab was cut from the crystal at rev-vdW-DF2's lattice (a = 5.570, b = 3.107, c = 6.393 Å), and is 7.0 Å thick, with its lowest 50% of atoms held and Si outermost. In rev-vdW-DF2 it had the lowest surface energy of 38 endings of 9 low-index faces that aren't polar, each in its smallest cell, at chemical potentials midway between those of the film's equilibria with its two neighbouring solids. In rev-vdW-DF2's tests of this slab with Cl, CO and an adatom, a finer k-mesh than the energies' moved an energy of adsorption by up to 0.02 eV (1.2%), and more held layers by 0.05 eV (3.8%), where the percentages are of those energies' mean size. The film is taken to be this form of the crystal, though it may grow in another, or be amorphous.", "method": "Plane-wave PAW DFT in our DFT code. rev-vdW-DF2 made the structures and vibrations, from starts that learned potentials proposed, and r²SCAN+rVV10, optB88-vdW and RPBE are single points on those structures. optB88-vdW is close kin to rev-vdW-DF2, so their agreement shows little, and RPBE has no dispersion, so it binds large fragments too weakly. A star marks what is adsorbed. Each fragment is alone in its cell on a clean face, where a film that grows is crowded and rough. Energies are electronic, with no zero-point energy unless they say so. The slab is Rh48Si48, with its lowest 48 atoms held, in a cell of 1.58 nm² by 25 Å, with a dipole correction. Its k-mesh is 2×2 shifted for structures and 2×2 shifted for energies, which are extrapolated from a Gaussian smearing of 0.2 eV. Each energy had a search for lower electronic states. rev-vdW-DF2's also tested for a magnet, and the other methods have spin only where it found one. Wavenumbers are with the slab held still, so by the reduced mass the stretch of a bond to one of its atoms is too low, by up to about half where that atom is much the lighter. Reactants and products are each at their lowest found, and apart, from runs that aren't among those timed here. For a metal complex that any cycle doses, a whole silane, H2, O2, O3 and N2O, that is only among the forms in which it lands from the gas. Free molecules and solids were relaxed in rev-vdW-DF2 too, in cells and meshes of their own, and each method has one cutoff for them and the slab. Atoms count as bonded within 1.22 times the sum of their covalent radii plus 0.1 Å, and hollows of different stacking aren't told apart.", "search": "The learned potential PET-MAD began 18 scans and 40 guesses with the bonds half made, and refined the lowest, which it also tried at 24 other places. Another learned potential climbed from 32 copies of the lowest tops. DFT tried 3 of the lowest paths, and a lower one may exist. Moves between sites and conformers are taken to be faster than the step. One calculator jumped between all these structures, which is the likely cause of any warning on its trajectory's energy.", "known_errors": ["Against 15 barriers of small molecules on Ru, Rh, Ir and NiAl, derived from measurements (three are those of functionals that match molecular beams, one of them RPBE), the mean absolute error was 0.41 eV (46% of the mean size) in rev-vdW-DF2, 0.50 (55%) in r²SCAN+rVV10, 0.35 (39%) in optB88-vdW and 0.16 (18%) in RPBE. On average rev-vdW-DF2 put the 7 from the gas 0.56 eV (77%) too low, the 5 splittings on the surface 0.29 eV (31%) too low and the 3 recombinations 0.28 eV (22%) too high. In rev-vdW-DF2, 29 differences between them of over 0.2 eV (0.87 on average) were 58% off, and 86% had the right sign. So rev-vdW-DF2 missed our pass mark (0.2 eV and 25%, with differences under 50% off and 85% right in sign). RPBE met it. Trends between faces are barely tested. No measured case had a halogen, a precursor or a large ligand, or was on Mo or a silicide.", "In all 26 whole reactions that were checked against tabulated enthalpies (of metal halides, carbonyls and RuO₄), all four methods put the way from the gaseous precursor to the film too far uphill, by a mean 1.6 to 1.9 eV a molecule (47% to 57% of the mean size). Their spread doesn't show this error, and how it's shared among the steps is unknown.", "A random 162 steps were searched again on PET-MAD alone, about three times as hard and from another seed. In rev-vdW-DF2 its top was over 0.1 eV lower (about 14% of a typical barrier) in 24, and that much higher in 11. Only 10 of the lower ones were converged saddles that lead to the products, and those were at most 0.5 eV lower.", "As a test of the program alone, VASP made r²SCAN+rVV10 single points on the same structures for 1099 steps of smaller fragments without spin. Its barriers differed from our DFT code's by a mean 0.004 eV (0.6% of their mean size), and by at most 0.03."], "outcome": "The top is a saddle that was converged on DFT's forces, with a negative curvature along its mode. DFT relaxations from its two sides gave the structures before and after it. Those could stop at 0.05 eV/Å, so either may be a shelf and no true minimum. It's the highest point of a path of several stages, not all of which DFT followed. This stage only stretches the bond past its limit, and the step then ends over a later saddle, 0.01 eV lower in rev-vdW-DF2.", "top_above_the_reactants_eV": {"rev-vdW-DF2": 0.51, "r²SCAN+rVV10": 0.55, "optB88-vdW": 0.41, "RPBE": 0.13, "range": "0.42 eV, 105% of their mean size (0.14 eV without RPBE)"}, "top_above_the_free_molecule_eV": {"rev-vdW-DF2": -3.01, "r²SCAN+rVV10": -3.28, "optB88-vdW": -3.05, "RPBE": -1.87, "range": "1.41 eV, 50% of their mean size (0.27 eV without RPBE)", "signs": "agree"}, "reaction_energy_eV": {"rev-vdW-DF2": 0.12, "r²SCAN+rVV10": 0.22, "optB88-vdW": 0.07, "RPBE": 0.08, "range": "0.15 eV, 122% of their mean size (0.15 eV without RPBE)", "signs": "agree"}, "rates": {"about": "By transition-state theory, at kT/h over the highest in free energy of the top and the two sides, with no tunnelling, diffusion or count of equivalent paths. Where two fragments meet, a constant is per site, and is to be multiplied by both coverages. The adsorbate's atoms vibrate harmonically on a rigid slab, with imaginary modes and those under 50 cm⁻¹ raised to that, which understates the entropy of what is loosely bound.", "°C": [200, 300, 400], "forward": {"rev-vdW-DF2_zero_point_change_to_the_top_eV": -0.02, "rev-vdW-DF2_prefactor_over_the_top_at_300_°C_per_s": "1.6e+13", "log10_rate_constant_per_s": {"rev-vdW-DF2": [8.0, 8.9, 9.6], "r²SCAN+rVV10": [7.5, 8.5, 9.3], "optB88-vdW": [9.1, 9.8, 10.4], "RPBE": [12.0, 12.2, 12.4], "range": [4.5, 3.7, 3.1], "range_without_RPBE": [1.6, 1.3, 1.1]}}, "backward": {"rev-vdW-DF2_zero_point_change_to_the_top_eV": -0.02, "rev-vdW-DF2_prefactor_over_the_top_at_300_°C_per_s": "5.4e+12", "log10_rate_constant_per_s": {"rev-vdW-DF2": [8.8, 9.5, 10.0], "r²SCAN+rVV10": [9.4, 10.0, 10.4], "optB88-vdW": [9.3, 9.9, 10.4], "RPBE": [12.4, 12.5, 12.5], "range": [3.6, 3.0, 2.5], "range_without_RPBE": [0.6, 0.5, 0.4]}}, "from_the_gas": {"about": "Of an ideal gas that is trapped at every collision, and then either leaves or takes this step, on 15 sites a nm².", "collisions_per_site_and_s_at_10_Pa": [5800.0, 5300.0, 4900.0], "log10_chance_per_collision": {"rev-vdW-DF2": [0.0, 0.0, 0.0], "r²SCAN+rVV10": [0.0, 0.0, 0.0], "optB88-vdW": [0.0, 0.0, 0.0], "RPBE": [0.0, 0.0, 0.0], "range": [0.0, 0.0, 0.0], "range_without_RPBE": [0.0, 0.0, 0.0]}}}, "in_rev-vdW-DF2": {"apart": {"RhCl(CO)2*": "Rh to 4 Rh and 2 Si; C to 1 Rh (×2); Cl to 1 Si", "RhCl(CO)*": "Rh to 4 Rh and 2 Si; Cl to 1 Rh", "CO*": "C to 2 Rh"}, "along_the_path": {"before": {"eV_against_the_top_on_the_structures_mesh": -0.15, "parting_Rh1–C4_Å": 1.98, "bonded": "Rh to 2 Rh and 2 Si; C to 1 Rh; Cl to 1 Si"}, "top": {"eV_against_the_top_on_the_structures_mesh": 0.0, "parting_Rh1–C4_Å": 2.22, "bonded": "Rh to 2 Rh and 2 Si; C to 1 Rh; Cl to 1 Si"}, "after": {"eV_against_the_top_on_the_structures_mesh": -0.07, "parting_Rh1–C4_Å": 2.74, "bonded": "Rh to 2 Rh and 2 Si; C to 1 Rh; Cl to 1 Si"}}, "at_the_top": {"bonds_to_the_slab_Å": {"Rh1–Si(s)": [2.25, 2.72], "Rh1–Rh(s)": [2.69, 2.89], "C4–Rh(s)": [2.0], "Cl6–Si(s)": [2.19]}, "own_bonds_Å": {"Rh1–C2": 1.88, "C2–O3": 1.15, "Rh1–C4": 2.22, "C4–O5": 1.16, "Rh1–Cl6": 2.61}, "bader_charge_e": -1.15, "bader_charges_e": {"Rh1": -0.11, "C2": 0.94, "O3": -1.1, "C4": 0.87, "O5": -1.09, "Cl6": -0.66}, "work_function_eV": {"clean": 4.84, "with_it": 5.2}, "d_band_centre_of_the_bonded_atoms_when_clean_eV": -2.06, "largest_move_of_a_slab_atom_Å": 0.28, "wavenumbers_cm-1": "72i 45 56 73 90 97 132 152 185 196 271 329 349 386 428 465 1888 1988", "structure_Å": "Rh1 0.00 0.00 1.82; C2 -1.47 0.32 2.94; O3 -2.43 0.51 3.54; C4 1.62 -1.50 1.55; O5 2.09 -2.09 2.44; Cl6 1.91 1.67 2.43; Rh(s) -0.59 1.09 -0.80; Rh(s) 1.40 -0.84 -0.32; Si(s) 1.60 1.56 0.27; Si(s) -1.03 -1.17 0.20"}}, "doubts": ["Some of these results are doubtful; see the notes after them."], "notes_on_the_results": {"doubts": ["On PET-MAD the molecule broke as it landed in 30 of 112 tries, so it probably also has a faster way to split than this one."]}, "run_times": ["a search for a fragment's poses with the learned potential PET-MAD (102 atoms): 1,365 s on 16 vCPUs (AMD EPYC).", "a search for a step's saddles with the learned potential PET-MAD (102 atoms): 1,300 s on 16 vCPUs (AMD EPYC).", "rev-vdW-DF2 search for a saddle and its ends in our DFT code, with the learned potential PET-MAD choosing the steps, 3 runs (102 atoms): 1,107 to 2,393 s each on 16 vCPUs (AMD EPYC, Intel Xeon).", "rev-vdW-DF2 relaxation of a slab in our DFT code (96 atoms): 34 s on 16 vCPUs (AMD EPYC).", "rev-vdW-DF2 single point on a slab in our DFT code, with a search for lower electronic states, 3 runs (96 to 102 atoms): 30 to 576 s each on 16 vCPUs (AMD EPYC, Intel Xeon).", "r²SCAN+rVV10 single point on a slab in our DFT code, with a search for lower electronic states, 2 runs (96 to 102 atoms): 138 to 165 s each on 16 vCPUs (AMD EPYC).", "optB88-vdW single point on a slab in our DFT code, with a search for lower electronic states, 2 runs (96 to 102 atoms): 26 to 41 s each on 16 vCPUs (AMD EPYC).", "RPBE single point on a slab in our DFT code, with a search for lower electronic states, 2 runs (96 to 102 atoms): 19 to 35 s each on 16 vCPUs (AMD EPYC).", "searches for saddles and their ends with a learned potential, and not DFT (102 atoms): 29 s on one shared H100.", "rev-vdW-DF2 force constants of an adsorbate by finite differences in our DFT code (102 atoms): 965 s on 16 vCPUs (AMD EPYC)."]}